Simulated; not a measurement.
{"formula": "Sr2MnMoO6", "space_group": "I4/m", "property": "electric field gradients and quadrupole couplings", "method": {"name": "r²SCAN+U (U = 1.7 eV on Mn and 2.7 eV on Mo)", "program": "dft", "known_error": "In our tests on 74 crystals, none a known magnet or with a U, 83 quadrupole couplings lay typically 10% from the measured ones, but small ones can be far off, and in four salts with nearly degenerate d orbitals Fe's Mössbauer splittings were mostly 1.6 to 3 times too large."}, "notes": ["The gradients are for atoms at rest. Vzz is the tensor's principal value of largest size. A coupling is the size of eQVzz/h, for the isotope's tabulated quadrupole moment Q (Stone, IAEA, INDC(NDS)-0833, 2021). A site's number counts its element's sites in the structure's order.", "The gradients are those of the magnetic state, whose order, uneven filling of the orbitals or slight distortion can give a site a gradient or an asymmetry that the structure's symmetry forbids. Where it makes a site's atoms differ, the largest is given. An NQR line leaves out the hyperfine field of that order, which would split it.", "The remaining notes are on the crystal's structure and ground state.", "In our tests on oxides of divalent Mn or Ni, the gap in r²SCAN with a U was mostly too narrow, by up to 1.8 eV.", "r²SCAN+U can choose the wrong magnetic order, or give one to a crystal that really has none."], "values": {"sites": {"Sr": {"Vzz_1e21_V_per_m2": -6.14, "asymmetry": 0.0, "isotope": "87Sr", "quadrupole_coupling_size_MHz": 45.3, "highest_NQR_line_MHz": 7.54}, "Mn": {"Vzz_1e21_V_per_m2": 0.32, "asymmetry": 0.12, "Vzz_axis": "along c (towards a neighbouring O)", "isotope": "55Mn", "quadrupole_coupling_size_MHz": 2.59, "highest_NQR_line_MHz": 0.774}, "Mo": {"Vzz_1e21_V_per_m2": 2.24, "asymmetry": 0.03, "isotope": "95Mo", "quadrupole_coupling_size_MHz": 1.19, "highest_NQR_line_MHz": 0.358}, "O1": {"Vzz_1e21_V_per_m2": 1.47, "asymmetry": 0.0, "isotope": "17O", "quadrupole_coupling_size_MHz": 0.908, "highest_NQR_line_MHz": 0.272}, "O2": {"Vzz_1e21_V_per_m2": 1.84, "asymmetry": 0.44, "isotope": "17O", "quadrupole_coupling_size_MHz": 1.14, "highest_NQR_line_MHz": 0.331}}}, "structure": {"cell": {"a": 5.613, "c": 8.129}, "sites": [["Sr", "4d", 0, 0.5, 0.25], ["Mn", "2a", 0, 0, 0], ["Mo", "2b", 0, 0, 0.5], ["O", "4e", 0, 0, 0.2634], ["O", "8h", 0.2132, 0.3144, 0]], "relaxed_in": "r²SCAN+U (U = 1.7 eV on Mn and 2.7 eV on Mo)", "starting_structure": "a calculated one from the Materials Project"}, "ground_state": {"method": "r²SCAN+U", "program": "dft", "energy_above_hull_meV_per_atom": 0, "magnetic_order": "antiferromagnetic"}, "notes_on_the_results": {"notes": ["By Löwdin's projections, Mn's d orbitals hold 5.21 electrons, and dxy + dx²−y² − (dxz + dyz)/2 − dz² is 0.00, with z along the axis of Vzz. These counts move charge from anions to cations, so they compare only between sites with like neighbours, and to about 0.03 electron. A positive imbalance makes Vzz more positive, but uneven p orbitals, which aren't counted, often outweigh it.", "The remaining notes are on the crystal's structure and ground state.", "The crystal's relaxation began in space group P4/m with 20 atoms in the primitive cell, and ended within 0.03 Å of the higher symmetry of space group I4/m."]}, "run_times": {"this_property": ["r²SCAN+U single point with electric field gradients (40 atoms, 96 k-points, spin-polarised): 92 s on 16 vCPUs (Intel Xeon).", "r²SCAN+U single point (40 atoms, 96 k-points, spin-polarised): 43 s on 16 vCPUs (AMD EPYC).", "Together these used 36 vCPU-minutes."]}}